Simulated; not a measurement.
{"material": "amorphous Hf₀.₈Mg₀.₂O₁.₁N₀.₄₇ on GaN", "family": "amorphous insulators on GaN and silicon carbide", "design": {"channel": "GaN", "host": "Hf", "guest": "Mg", "share": 0.2, "nitrogen": 0.3}, "what": "one cell of amorphous Hf₀.₈Mg₀.₂O₁.₁N₀.₄₇", "formula": "Hf32Mg8N18O45", "method": "Quenched from the melt with the learned potential PET-MAD, which also gave the vibrations, and relaxed with its cell in r²SCAN (our DFT code). The gap with vibrations is from one snapshot, so its difference from the gap at rest is noisy. A gap is at Γ. It passes over one filled level for every 20 anions, and up to as many empty ones that are spread over fewer than ten atoms. The optical permittivity is from r²SCAN in VASP.", "check_against_measurements": {"summary": "Barriers for holes were compared with 18 photoemission values from three groups, mostly of simple oxides on GaN. A change of insulator within one group's values was 0.63 eV off, against 1.03 eV for predicting no change, but among the metal oxides alone it was hardly better than predicting no change. Barriers for electrons failed the same check (1.6 eV off, no better than no change), and oxynitrides, the interface's own dipole and the other properties are unchecked.", "properties": {"barrier for holes": {"bar": "missed, with an error in a change of 0.63 eV, where 0.5 was allowed and predicting no change gives 1.03", "least_change_taken_as_resolved": "0.65 eV"}}, "failed": {"barrier for electrons": "an error in a change of 1.63 eV, against a bar of 0.50 and 1.60 for predicting no change"}}, "known_limit": "Against 12 measured cases on GaN and SiC, ten of this method's conduction edges were within about 0.8 eV, as often high as low. MgO's was about 3 eV too low, and that of an oxide of Al and Ti 1.5 eV too high. So a change in the barrier for electrons between insulators was no better than predicting none.", "caveats": ["By our own rule, a cell is partly crystallised if its cations' strongest Bragg peak is over half a perfect crystal's. Glassy ones have 0.15 to 0.4 of it, and some lie between.", "The hybrid's gaps of these glasses can miss those of real films by about 2 eV either way. Silica's is 9.9 eV against a measured 8.9 (Afanas'ev and Stesmans, 2000), and MgO's barriers on GaN are 2.3 eV for holes and 0.1 for electrons, against a measured 1.2 and 2.8 (Supardan and colleagues, 2019)."], "quench_ps": 13.8, "partly_crystallised": false, "density_g_cm3": 8.445, "optical_permittivity_zz": 4.742, "gap_ev": {"r2scan": 3.416, "hse06": 4.224, "dielectric_dependent_pbe0": 4.647, "dielectric_dependent_pbe0_with_vibrations": 4.241}, "cations": {"Hf": {"anions_around": 6.094, "median_bond_angstrom": 2.125}, "Mg": {"anions_around": 4.625, "median_bond_angstrom": 2.044}}, "largest_force_left_ev_angstrom": 0.037, "structure_from_learned_potential": {"lattice_angstrom": [[11.085, 0.0, 0.0], [0.0, 11.085, 0.0], [0.0, 0.0, 11.085]], "sites_fractional": [["N", 0.1106, 0.5359, 0.3145], ["N", 0.4102, 0.3204, 0.4316], ["O", 0.1131, 0.8318, 0.2612], ["Hf", 0.7388, 0.9244, 0.277], ["N", 0.2533, 0.1448, 0.5583], ["O", 0.397, 0.1637, 0.213], ["Hf", 0.0356, 0.5053, 0.4776], ["O", 0.4161, 0.499, 0.6286], ["O", 0.8714, 0.8134, 0.3916], ["Hf", 0.1049, 0.2704, 0.8536], ["O", 0.7013, 0.5081, 0.2767], ["N", 0.8345, 0.9264, 0.6582], ["Mg", 0.659, 0.1542, 0.4905], ["Hf", 0.4366, 0.0448, 0.6684], ["O", 0.5655, 0.8568, 0.9279], ["Hf", 0.2525, 0.4112, 0.3333], ["O", 0.4457, 0.8084, 0.2443], ["Hf", 0.7226, 0.6792, 0.3908], ["O", 0.179, 0.3893, 0.5102], ["Hf", 0.931, 0.7623, 0.6601], ["Hf", 0.2036, 0.9897, 0.9379], ["Mg", 0.3878, 0.6009, 0.4756], ["Mg", 0.1956, 0.7353, 0.6261], ["N", 0.6329, 0.8425, 0.4282], ["N", 0.2423, 0.3892, 0.1508], ["Hf", 0.365, 0.1347, 0.3896], ["O", 0.92, 0.4418, 0.1732], ["N", 0.0659, 0.0831, 0.8319], ["Mg", 0.3912, 0.251, 0.8729], ["O", 0.288, 0.6837, 0.7648], ["Hf", 0.832, 0.3249, 0.6371], ["O", 0.598, 0.0129, 0.7543], ["Hf", 0.6423, 0.0262, 0.9391], ["O", 0.7329, 0.7016, 0.6149], ["Mg", 0.6199, 0.566, 0.9296], ["N", 0.7087, 0.7372, 0.2162], ["N", 0.4778, 0.8384, 0.6332], ["Hf", 0.8892, 0.282, 0.0662], ["Hf", 0.7921, 0.5855, 0.1231], ["O", 0.2978, 0.7478, 0.4765], ["Hf", 0.9252, 0.9793, 0.4946], ["Hf", 0.5948, 0.5744, 0.6498], ["Hf", 0.8906, 0.0807, 0.7606], ["Mg", 0.1661, 0.8874, 0.422], ["O", 0.5202, 0.6317, 0.8028], ["Hf", 0.9008, 0.8193, 0.9827], ["N", 0.0458, 0.048, 0.37], ["O", 0.2482, 0.1813, 0.9578], ["Hf", 0.3833, 0.5094, 0.0986], ["Hf", 0.597, 0.3115, 0.0275], ["Hf", 0.1077, 0.5193, 0.11], ["Hf", 0.2788, 0.8248, 0.1684], ["O", 0.0396, 0.3777, 0.9869], ["O", 0.6372, 0.9681, 0.1271], ["O", 0.8779, 0.9195, 0.1584], ["O", 0.2487, 0.6472, 0.1484], ["O", 0.5708, 0.5796, 0.4635], ["N", 0.9841, 0.1204, 0.6022], ["O", 0.5171, 0.3771, 0.1751], ["O", 0.7748, 0.0507, 0.404], ["N", 0.3334, 0.8484, 0.9965], ["N", 0.9388, 0.3424, 0.4773], ["N", 0.0694, 0.866, 0.5809], ["O", 0.7854, 0.2557, 0.2106], ["O", 0.7288, 0.4441, 0.0153], ["O", 0.3936, 0.5301, 0.3082], ["Hf", 0.406, 0.8116, 0.8249], ["N", 0.2432, 0.36, 0.7699], ["O", 0.31, 0.9611, 0.3563], ["Mg", 0.1467, 0.0219, 0.6705], ["Mg", 0.9924, 0.7078, 0.2916], ["O", 0.6819, 0.3269, 0.4385], ["O", 0.063, 0.8949, 0.0136], ["O", 0.7458, 0.1776, 0.6495], ["O", 0.0215, 0.1681, 0.1174], ["O", 0.7131, 0.4532, 0.6899], ["O", 0.0486, 0.6207, 0.6127], ["O", 0.8172, 0.9676, 0.9079], ["O", 0.7517, 0.1981, 0.9724], ["O", 0.2134, 0.0153, 0.1327], ["O", 0.8801, 0.5755, 0.4011], ["Hf", 0.0367, 0.9966, 0.1924], ["Hf", 0.2432, 0.2013, 0.1429], ["O", 0.9298, 0.2873, 0.7814], ["N", 0.4691, 0.4163, 0.9357], ["O", 0.9615, 0.7539, 0.8289], ["N", 0.501, 0.0506, 0.4892], ["Hf", 0.4469, 0.8662, 0.4397], ["O", 0.2465, 0.5326, 0.9664], ["Hf", 0.0847, 0.2001, 0.4753], ["Hf", 0.3414, 0.5143, 0.8163], ["Hf", 0.826, 0.3801, 0.3313], ["Hf", 0.33, 0.3135, 0.6067], ["N", 0.3031, 0.9656, 0.7744], ["O", 0.5186, 0.1596, 0.9624], ["O", 0.1971, 0.2304, 0.3226], ["O", 0.9613, 0.6636, 0.112], ["Hf", 0.5616, 0.7937, 0.1029], ["O", 0.7544, 0.6893, 0.9787], ["O", 0.4498, 0.2215, 0.7082], ["Hf", 0.6581, 0.8772, 0.6123], ["Hf", 0.5425, 0.4186, 0.3494], ["O", 0.5239, 0.6219, 0.0686]]}, "structure_after_r2scan": {"lattice_angstrom": [[10.915, 0.254, -0.168], [0.254, 11.103, 0.024], [-0.168, 0.024, 11.169]], "sites_fractional": [["N", 0.1162, 0.5356, 0.3154], ["N", 0.424, 0.3137, 0.4384], ["O", 0.1111, 0.8343, 0.2634], ["Hf", 0.737, 0.9206, 0.274], ["N", 0.2619, 0.1481, 0.568], ["O", 0.4001, 0.1516, 0.2221], ["Hf", 0.0379, 0.5074, 0.4753], ["O", 0.408, 0.5061, 0.6289], ["O", 0.8738, 0.8193, 0.3872], ["Hf", 0.1034, 0.276, 0.8469], ["O", 0.6983, 0.5077, 0.2783], ["N", 0.8306, 0.9351, 0.6549], ["Mg", 0.652, 0.161, 0.4948], ["Hf", 0.4225, 0.0582, 0.6744], ["O", 0.5717, 0.8493, 0.9258], ["Hf", 0.2557, 0.4056, 0.3318], ["O", 0.4313, 0.8016, 0.2466], ["Hf", 0.7191, 0.6779, 0.3908], ["O", 0.1841, 0.388, 0.5084], ["Hf", 0.9274, 0.7659, 0.6574], ["Hf", 0.2023, 0.9915, 0.9368], ["Mg", 0.3784, 0.5963, 0.4725], ["Mg", 0.1931, 0.7328, 0.6265], ["N", 0.6279, 0.8443, 0.415], ["N", 0.2465, 0.3835, 0.1516], ["Hf", 0.3702, 0.1328, 0.3978], ["O", 0.9263, 0.4391, 0.1741], ["N", 0.0623, 0.0872, 0.8348], ["Mg", 0.3923, 0.2558, 0.8832], ["O", 0.2821, 0.6887, 0.7725], ["Hf", 0.8191, 0.3386, 0.6262], ["O", 0.5894, 0.0054, 0.7557], ["Hf", 0.6433, 0.0173, 0.9384], ["O", 0.7445, 0.7115, 0.5994], ["Mg", 0.6221, 0.5533, 0.9307], ["N", 0.7077, 0.7375, 0.2142], ["N", 0.4996, 0.7955, 0.6322], ["Hf", 0.8906, 0.2888, 0.0578], ["Hf", 0.7914, 0.5898, 0.1238], ["O", 0.2931, 0.7481, 0.4788], ["Hf", 0.9216, 0.985, 0.4922], ["Hf", 0.5854, 0.613, 0.6481], ["Hf", 0.8814, 0.0881, 0.7571], ["Mg", 0.1631, 0.8867, 0.4238], ["O", 0.513, 0.6244, 0.8121], ["Hf", 0.9066, 0.8131, 0.9805], ["N", 0.0399, 0.0536, 0.3691], ["O", 0.2496, 0.1789, 0.9599], ["Hf", 0.3895, 0.5039, 0.0998], ["Hf", 0.6077, 0.3022, 0.0403], ["Hf", 0.1083, 0.5161, 0.1069], ["Hf", 0.2672, 0.8153, 0.1591], ["O", 0.0375, 0.3792, 0.9812], ["O", 0.6284, 0.9631, 0.1223], ["O", 0.8765, 0.9246, 0.1524], ["O", 0.2443, 0.6409, 0.1443], ["O", 0.5657, 0.5855, 0.4625], ["N", 0.9838, 0.1216, 0.6011], ["O", 0.521, 0.3705, 0.1834], ["O", 0.7604, 0.0506, 0.4038], ["N", 0.3476, 0.8405, 0.9998], ["N", 0.9426, 0.3486, 0.4766], ["N", 0.0671, 0.8673, 0.58], ["O", 0.7762, 0.2635, 0.1971], ["O", 0.7357, 0.4364, 0.0185], ["O", 0.3912, 0.5252, 0.3095], ["Hf", 0.4116, 0.8064, 0.8249], ["N", 0.2446, 0.3636, 0.7719], ["O", 0.3062, 0.9666, 0.373], ["Mg", 0.1412, 0.0195, 0.6725], ["Mg", 0.994, 0.7092, 0.291], ["O", 0.695, 0.3283, 0.4435], ["O", 0.0728, 0.8846, 0.014], ["O", 0.7397, 0.188, 0.6531], ["O", 0.0269, 0.1735, 0.122], ["O", 0.7117, 0.4756, 0.6789], ["O", 0.0489, 0.6227, 0.6083], ["O", 0.8193, 0.9637, 0.9034], ["O", 0.762, 0.1951, 0.9632], ["O", 0.2132, 0.0103, 0.1318], ["O", 0.8841, 0.5782, 0.3868], ["Hf", 0.0332, 0.0003, 0.1932], ["Hf", 0.2426, 0.1952, 0.146], ["O", 0.9321, 0.3008, 0.7662], ["N", 0.4731, 0.4139, 0.9454], ["O", 0.9621, 0.7526, 0.8261], ["N", 0.5068, 0.0352, 0.5085], ["Hf", 0.4425, 0.8545, 0.4351], ["O", 0.245, 0.5293, 0.9665], ["Hf", 0.0848, 0.2009, 0.4783], ["Hf", 0.3412, 0.5175, 0.8205], ["Hf", 0.8308, 0.38, 0.3233], ["Hf", 0.3358, 0.325, 0.6114], ["N", 0.3024, 0.9611, 0.7748], ["O", 0.5245, 0.1587, 0.9694], ["O", 0.2, 0.2259, 0.3266], ["O", 0.963, 0.6638, 0.1146], ["Hf", 0.5452, 0.7963, 0.0991], ["O", 0.7625, 0.6805, 0.9737], ["O", 0.4524, 0.2242, 0.7205], ["Hf", 0.6519, 0.8957, 0.6015], ["Hf", 0.5473, 0.4201, 0.3552], ["O", 0.5312, 0.6177, 0.0743]]}, "run_times": ["r²SCAN and HSE06 on the channel's crystal in our DFT code (4 atoms): 11 s on 16 vCPUs (Intel Xeon).", "melt, quench and vibrations of the glass with PET-MAD, 6 runs (103 atoms): 2,665 to 5,043 s each on 4 vCPUs (AMD EPYC).", "r²SCAN relaxation of the glass in our DFT code, 6 runs (103 atoms): 160 to 564 s each on 16 vCPUs (AMD EPYC, Intel Xeon).", "levels of the glass in our DFT code, once with HSE06 and twice with dielectric-dependent PBE0, 6 runs (103 atoms): 505 to 885 s each on 16 vCPUs (AMD EPYC, Intel Xeon).", "melt and quench of the insulator on the channel with PET-MAD, 10 runs (291 atoms): 1,194 to 2,089 s each on 16 vCPUs (AMD EPYC).", "r²SCAN relaxation of the stack in our DFT code, 10 runs (381 atoms): 440 to 851 s each on 16 vCPUs (AMD EPYC, Intel Xeon)."]}